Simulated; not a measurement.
{"formula": "Ta4Pd3Se12", "space_group": "C2/m", "property": "relaxed structure and formation energy", "method": {"name": "r²SCAN+rVV10", "program": "dft", "known_error": "On layered crystals in our tests, it missed measured formation enthalpies by 0.08 eV per atom and volumes by 1.9% on average. Its competing phases and elements may have used any of our builds. Put on one zero, their energies agreed within 0.13 meV per atom in nine of ten, but about one magnetic run in fifty ended in another state."}, "notes": ["The values with spin–orbit coupling rest on a further run, with no atom moved. All the others leave it out.", "The hull is built from a list of measured and predicted phases of these elements, in the same method. Most of those were relaxed by a learned potential and then loosely by DFT, which in a few left the potential's cell as it was.", "In our tests the cohesive energies of 22 transition metals missed by 0.4 eV per atom on average, and a compound carries its elements' errors in proportion.", "The states at the Fermi level are averaged over about 0.1 eV.", "A label such as Pd1 counts that element's sites, in the structure's order.", "The formation energy is relative to fcc Pd (ferromagnetic in r²SCAN+rVV10, unlike the real metal; the moments lower that metal by about 10 meV per Pd atom), bcc Ta and trigonal Se.", "Our list of phases has no other structure of this formula, so none was compared."], "structure": {"cell": {"a": 13.343, "b": 3.514, "c": 18.839, "beta": 107.09}, "sites": [["Pd", "2a", 0, 0, 0], ["Pd", "4i", 0.0372, 0, 0.2869], ["Ta", "4i", 0.3465, 0, 0.5893], ["Ta", "4i", 0.4874, 0, 0.8477], ["Se", "4i", 0.0171, 0, 0.416], ["Se", "4i", 0.1205, 0, 0.9238], ["Se", "4i", 0.1367, 0, 0.1189], ["Se", "4i", 0.3047, 0, 0.4408], ["Se", "4i", 0.3255, 0, 0.7212], ["Se", "4i", 0.3994, 0, 0.2378]], "relaxed_in": "r²SCAN+rVV10", "before_relaxation": {"source": "a calculated one from the Open Quantum Materials Database", "space_group": "C2/m", "cell": {"a": 13.791, "b": 3.522, "c": 19.496, "beta": 110.34}, "sites": [["Pd", "2a", 0, 0, 0], ["Pd", "4i", 0.0452, 0, 0.2826], ["Ta", "4i", 0.3414, 0, 0.5922], ["Ta", "4i", 0.4792, 0, 0.8499], ["Se", "4i", 0.0211, 0, 0.4061], ["Se", "4i", 0.1142, 0, 0.9267], ["Se", "4i", 0.1418, 0, 0.1198], ["Se", "4i", 0.3094, 0, 0.4467], ["Se", "4i", 0.3179, 0, 0.7199], ["Se", "4i", 0.4074, 0, 0.2279]]}}, "values": {"formation_energy_eV_per_atom": -0.746, "energy_above_hull_meV_per_atom": 29, "cohesive_energy_eV_per_atom": 4.91, "band_gap_eV": 0.0, "states_at_fermi_level_per_eV_per_atom": 0.36, "unenhanced_sommerfeld_coefficient_mJ_per_K2_per_mol_of_atoms": 0.84, "density_g_per_cm3": 7.83, "volume_Å3_per_atom": 22.22, "magnetic_order": "none", "formation_energy_with_spin_orbit_eV_per_atom": -0.743, "band_gap_with_spin_orbit_eV": 0.0, "states_at_fermi_level_with_spin_orbit_per_eV_per_atom": 0.36, "dimensions_of_bonding": 2, "is_polar": false, "nearest_neighbours_Å": {"Pd–Se": 2.44, "Ta–Se": 2.51}, "neighbours": {"Pd1": "4 Se (2 at 2.44 and 2 at 2.45 Å) and 4 Ta at 3.33 Å [PdSe₄ square, angles 84 to 96°]", "Pd2": "5 Se (3 at 2.52 and 2 at 2.57 Å) and 4 Ta (2 at 2.97 and 2 at 3.02 Å) [PdSe₅ square pyramid]", "Ta1": "6 Se at 2.55 to 2.69 Å and 2 Pd at 2.97 Å [TaSe₆ octahedron, angles 82 to 109°]", "Ta2": "6 Se at 2.51 to 2.71 Å and 4 Pd (2 at 3.02 and 2 at 3.33 Å) [TaSe₆ trigonal prism]", "Se1, Se2 and Se3": "1 Pd at 2.44 to 2.52 Å and 2 Ta at 2.55 to 2.62 Å", "Se4": "3 Ta (2 at 2.61 and 1 at 2.69 Å)", "Se5": "2 Pd at 2.57 Å and 2 Ta at 2.58 and 2.71 Å", "Se6": "1 Ta at 2.51 Å and 2 Pd at 2.52 Å"}, "shortest_distances_of_other_pairs_Å": {"Pd–Pd": 3.51, "Ta–Ta": 3.51}, "lowest_mixture_of_other_formulas": [{"formula": "Ta2Pd3Se8", "space_group": "Pbam", "share_of_atoms": 0.684, "formation_energy_eV_per_atom": -0.7, "structure_is_from": "the Materials Project"}, {"formula": "TaSe2", "space_group": "P6_3/mmc", "share_of_atoms": 0.316, "formation_energy_eV_per_atom": -0.938, "structure_is_from": "the Materials Project"}], "energy_above_that_mixture_meV_per_atom": 29}, "notes_on_the_results": {"notes": ["DFT reaches this structure both by itself and after a learned potential has taken the relaxation's first steps. No distortion of lower symmetry was looked for, except any that an order of spins or orbitals brings, so the crystal may be unstable against one.", "Through its 4 Se, Pd1 shares edges with 4 Ta. Through its 5 Se, Pd2 shares edges with 2 Pd and 4 Ta. Through its 6 Se, Ta1 shares edges with 2 Pd and 4 Ta, and a corner with 1 Ta (Ta–Se–Ta 124°). Through its 6 Se, Ta2 shares edges with 4 Pd and 2 Ta, and a corner with 1 Ta (Ta–Se–Ta 124°).", "The strongest bonds, judged by their lengths, form layers, and the shortest contact between those is Se–Se at 3.33 Å.", "No lower state came from starting with parallel or opposed spins. The first, coarse run had moments, which died in the relaxation."]}, "run_times": {"relaxation_and_ground_state": ["The learned potential PET-MAD, first guess at the structure, which DFT may not use (19 atoms): 11 s on 4 vCPUs (AMD EPYC).", "r²SCAN+rVV10 single point, 11 runs: from 7 s (19 atoms, 96 k-points, light settings) to 3.9 min (38 atoms, 48 k-points, spin-polarised, light settings) on 16 vCPUs, summing to 8.6 min.", "r²SCAN+rVV10 relaxation, 5 runs (19 atoms): from 29 s (40 k-points, spin-polarised, 12 steps) to 2.8 min (108 k-points, spin-polarised, 8 steps) on 16 vCPUs, summing to 8.6 min.", "r²SCAN+rVV10 single point with band energies (19 atoms, 144 k-points, bands at 177 k-points): 22 s on 16 vCPUs (AMD EPYC).", "r²SCAN+rVV10 single point with density of states (19 atoms, 64 k-points, 512-point k-mesh for the density of states): 38 s on 16 vCPUs (Intel Xeon).", "r²SCAN+rVV10+SOC single point with density of states (19 atoms, 64 k-points, 512-point k-mesh for the density of states): 59 s on 16 vCPUs (AMD EPYC).", "Together these used 5.1 vCPU-hours."]}}